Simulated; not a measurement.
{"formula": "FeGaCl5", "space_group": "C2/c", "property": "refractive index and optical absorption", "method": {"name": "r²SCAN+U+rVV10 by independent particles, moved to HSE06's gap, without excitons, local fields, phonons or spin–orbit coupling", "program": "dft", "known_error": "We have no test on magnets, and in our tests on 54 other crystals with direct gaps over 1.2 eV, it missed the refractive index measured below the gap by 3% on average."}, "notes": ["In a magnet one shift for all transitions is crude, and those within an ion's own shell, which colour many such crystals, are missing.", "The onsets share the error of HSE06's gap. In our tests on 44 magnetic insulators of 3d metals, HSE06 missed the measured gap, mostly an edge of absorption, by 0.7 eV on average, and was usually too wide.", "Coordinates of k are in the reciprocal axes of the conventional cell.", "The remaining notes are on the crystal's structure and ground state.", "In our tests on five chlorides and bromides, the gap in r²SCAN with a U was up to 1.5 eV too narrow.", "r²SCAN+U+rVV10 can choose the wrong magnetic order, or give one to a crystal that really has none."], "caution": "Some of these results are doubtful; see the notes after them.", "structure": {"cell": {"a": 7.948, "b": 10.96, "c": 8.755, "beta": 112.19}, "sites": [["Fe", "4a", 0, 0, 0], ["Ga", "4e", 0, 0.304, 0.25], ["Cl", "4e", 0, 0.9144, 0.25], ["Cl", "8f", 0.1564, 0.1931, 0.1431], ["Cl", "8f", 0.1768, 0.421, 0.4496]], "relaxed_in": "r²SCAN+U+rVV10 (U = 2.5 eV on Fe)", "starting_structure": "a calculated one from the Alexandria database"}, "values": {"refractive_index_at_long_wavelengths": 1.8, "electronic_permittivity": 3.24, "refractive_index_at_589_nm": 1.84, "refractive_index_at_589_nm_by_polarisation": {"nearly perpendicular to the bc plane": 1.81, "along b": 1.83, "at 9° from c": 1.87}, "birefringence_at_long_wavelengths": 0.052, "birefringence_at_589_nm": 0.062, "abbe_number": 31, "onset_of_direct_absorption_at_1_per_μm_eV": 4.09, "onset_above_band_gap_eV": 0.09, "onset_of_direct_absorption_at_10_per_μm_eV": 4.96, "direct_absorption_at_589_nm_per_μm": 0, "efficiency_of_an_ideal_solar_cell_0.5_μm_thick_by_direct_absorption_percent": 0.0}, "ground_state": {"method": "r²SCAN+U+rVV10", "program": "dft", "energy_above_hull_meV_per_atom": 20, "magnetic_order": "antiferromagnetic"}, "notes_on_the_results": {"notes": ["Every transition is moved up by 0.60 eV, which makes the least direct gap 4.02 eV, as in HSE06. That is also its band gap, to within 0.02 eV.", "The transition across r²SCAN+U+rVV10's least direct gap, at the zone-boundary point k = (0.5, 0.5, 0), is forbidden or nearly so: its Kane energy 2|p|²/m is under 0.01 eV. No transition at that point up to 3.0 eV higher has a mean Kane energy of 1 eV.", "Some polarisation reaches 1 per μm at 4.04 eV, but from 4.15 to 4.44 eV none does, and only at 4.64 eV do they all. The first polarisation lies along b and the last at 10° from a, 90° apart. In between, the strongest absorption falls back to 0.13 per μm, at 4.30 eV.", "Up to 11 eV, the mean ε₂, smoothed by 0.1 eV, has peaks of 2.1 at 6.0 eV and 4.5 at 9.7 eV.", "A weaker band lies below the main absorption, and the onset at 1 per μm may be either's."]}, "run_times": {"this_property": ["HSE06 single point with band energies (14 atoms, 18 k-points, bands at 4 k-points, spin-polarised): 52 s on 16 vCPUs (Intel Xeon).", "r²SCAN+U+rVV10 single point with independent-particle optics (14 atoms, 120 k-points, 60-point k-mesh for the optics, 139 bands, k·p interpolation between the k-points, spin-polarised): 1.8 min on 16 vCPUs (Intel Xeon).", "r²SCAN+U+rVV10 single point with independent-particle optics (14 atoms, 120 k-points, 1 k-point for the optics, 39 empty bands, spin-polarised): 98 s on 16 vCPUs (Intel Xeon).", "Together these used 68 vCPU-minutes."]}}